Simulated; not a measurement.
{"formula": "Er6CoBr10", "space_group": "P-1", "property": "a calculation that gave no result", "of": {"calculation": "a fit to the energies of spin orders", "settings": {"transition": "Curie"}}, "method": {"name": "a fit to the energies of spin orders, for the crystal as relaxed in r²SCAN+rVV10", "program": "Our DFT code for the ground state"}, "notes": ["The remaining notes are on the crystal's structure and ground state.", "Er is calculated as trivalent, with its 4f electrons held in the core, so their moment and levels are left out. Its PAW file is pslibrary's, regenerated with an added f projector that was set by agreement with VASP.", "r²SCAN+rVV10 can choose the wrong magnetic order, or give one to a crystal that really has none."], "caution": "The crystal's structure or ground state is in some doubt; see the notes after the results.", "structure": {"cell": {"a": 7.11, "b": 8.77, "c": 8.919, "alpha": 108.28, "beta": 97.33, "gamma": 105.54}, "sites": [["Er", "2i", 0.0289, 0.7131, 0.9134], ["Er", "2i", 0.1201, 0.0433, 0.7517], ["Er", "2i", 0.3629, 0.1362, 0.1775], ["Co", "1a", 0, 0, 0], ["Br", "2i", 0.088, 0.3739, 0.8204], ["Br", "2i", 0.2064, 0.7325, 0.6442], ["Br", "2i", 0.2656, 0.0899, 0.4661], ["Br", "2i", 0.3597, 0.4648, 0.2771], ["Br", "2i", 0.4499, 0.8141, 0.0893]], "relaxed_in": "r²SCAN+rVV10", "starting_structure": "a calculated one from the Materials Project"}, "ground_state": {"method": "r²SCAN+rVV10", "program": "our DFT code", "energy_above_hull_meV_per_atom": 0, "magnetic_order_without_4f_moments": "ferromagnetic", "kind_of_order_is_decided_in_this_method": false}, "notes_on_the_results": {"notes": ["The calculation in r²SCAN+rVV10 gave no ordering temperature. The couplings were to be fitted to the energies of collinear orders. 12 runs were made, in cells of up to 34 atoms, of which 12 are left out, for moments that changed their sizes or directions. That leaves too few to fix the couplings, so there are no values. Spins that turn over or change size with their order don't follow a Heisenberg model.", "The remaining notes are on the crystal's structure and ground state.", "The magnetic order is undecided, since the lowest states are too close to rank with confidence.", "The gap depends on the order: in r²SCAN+rVV10 and on the same k-points, another state, with opposed spins and no net moment, has a gap that is 0.11 eV wider.", "In r²SCAN+rVV10, a gap as narrow as this crystal's is often half the real one, or less."]}, "run_times": {"this_calculation": ["Our DFT code, r²SCAN+rVV10 single point, 12 runs (34 atoms, spin-polarised): from 35 s (18 k-points) to 63 s (24 k-points) on 16 vCPUs (AMD EPYC), summing to 9.0 min."]}}